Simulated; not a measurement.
{"formula": "SrZnPF", "space_group": "P4/nmm", "property": "point defect", "of": {"defect": "P on F's site"}, "method": {"name": "DD-RSH-CAM supercell at one k-point, with the atoms held where r²SCAN left them after a search in PBEsol, and corrected for its size", "program": "VASP 6.6.1, with our DFT code for the band gap and the permittivities, and pydefect 0.10.1 for the correction"}, "notes": ["Charges from +2 to −2 were calculated, in a supercell of 64 atoms whose images lie 11.4 Å apart. There, at one mean-value k-point, away from Γ, VASP relaxed 16 defect structures with PBEsol, and then, with r²SCAN, the best at each charge that the defect held. A relaxation stops, often at its first step in the second functional, once it is predicted to gain under 4 meV more in the first or 8 meV in the second, and that gain is counted. One that runs out of steps may have up to 50 meV left. The size correction (after Kumagai and Oba) uses a static permittivity of 12.1 to 16.5 by axis.", "In our tests on seven alkali halides, DD-RSH-CAM's gap was within 0.45 eV of the measured one in five, and 0.8 and 1.3 eV too wide in the two fluorides. So this gap may be too wide, and levels may lie nearer one edge or both than is given.", "The remaining notes are on the crystal's structure and ground state.", "The gap in r²SCAN is typically 20 to 30% too narrow, by our tests."], "caution": "Some of these results are doubtful; see the notes after them.", "values": {"host_band_gap_eV": 2.25, "stable_charges": [2, 0], "transition_levels": [{"charges": "+2/0", "above_valence_band_eV": 0.79, "below_conduction_band_eV": 1.46}]}, "structure": {"origin_choice": 2, "cell": {"a": 4.013, "c": 9.014}, "sites": [["Sr", "2c", 0.25, 0.25, 0.3412], ["Zn", "2a", 0.75, 0.25, 0], ["P", "2c", 0.25, 0.25, 0.8392], ["F", "2b", 0.75, 0.25, 0.5]], "relaxed_in": "r²SCAN", "starting_structure": "a measured one from the Crystallography Open Database"}, "ground_state": {"method": "r²SCAN", "program": "our DFT code", "energy_above_hull_meV_per_atom": 0, "magnetic_order": "none"}, "notes_on_the_results": {"notes": ["VASP then ran DD-RSH-CAM on five of the defect's structures and on the perfect cell, with the atoms held. Those are the states that were stable in r²SCAN or might become so, and the hybrid hasn't tested any other charge. The valence-band top is the perfect cell's highest level, moved by r²SCAN's step from its k-point to the true top, and the gap of 2.2 eV is DD-RSH-CAM's by our DFT code. DD-RSH-CAM's share of exact exchange falls from 100% at short range to 16% at long range, which is the inverse of the crystal's electronic permittivity, and is half way between at 0.4 Å.", "As the Fermi level rises through the gap, the defect's charge goes from +2 to 0. (+2/0) lies 0.79 eV above the valence-band top and 1.46 eV below the conduction-band bottom. It takes more than one electron at once (negative U), and there the charge +1 lies 0.43 eV higher. No negative state was found to be stable in the gap (though the crossing (0/−2) lies only 0.27 eV inside the conduction band).", "Counting from the valence-band top, the study from r²SCAN's energies, in HSE06's gap of 1.7 eV, has (+2/0) at 0.51 eV. That puts (+2/0) 1.21 eV below HSE06's conduction-band bottom.", "At a charge of 0, it has 1 P at 2.07 Å and 2 F at 2.84 Å, where F had 4 Sr at 2.46 Å and 4 F at 2.84 Å (of which 4 Sr are now 2.83 to 4.81 Å away and 2 F are now 4.38 Å away), and lies 2.3 Å off the site. At a charge of +2, it has 2 P at 2.21 Å, where F had 4 Sr at 2.46 Å and 4 F at 2.84 Å (of which 4 Sr are now 2.74 to 3.72 Å away and 4 F are now 3.35 to 3.38 Å away), and lies 1.8 Å off the site, and 2 Sr atoms have moved 0.7 Å away from the defect's site.", "At a charge of 0 it has moved so far that it is really an interstitial beside a vacancy. Only the nearest neighbours are listed, so longer bonds may be left out."], "on_the_method": {"known_error": "This sort of defect wasn't checked systematically, but donors' levels deeper than 0.1 eV were 0.4 eV from measured ones on average, and anion vacancies' 0.2 eV."}}, "run_times": {"this_property": ["Our DFT code, r²SCAN DFPT permittivity and Born charges with their ground state (8 atoms, 144 k-points, 1,152-point k-mesh for the density and further k-points of its own for the field's response): 35 s on 16 vCPUs (AMD EPYC).", "Our DFT code, RPA@r²SCAN dielectric matrix at one q-point with its ground state (8 atoms, 4 k-points, 1,303 empty bands, 150 eV screening cutoff): 14 s on 16 vCPUs (AMD EPYC).", "Our DFT code, DD-RSH-CAM single point (8 atoms, 147 k-points): 23 s on 16 vCPUs (AMD EPYC).", "Our DFT code, r²SCAN single point (8 atoms, 64 k-points): 5 s on 4 vCPUs (AMD EPYC).", "Our DFT code, HSE06 single point (8 atoms, 147 k-points): 21 s on 16 vCPUs (AMD EPYC).", "Our DFT code, r²SCAN single point with band energies (8 atoms, 128 k-points, bands at 4 k-points): 7 s on 4 vCPUs (AMD EPYC).", "Our DFT code, r²SCAN DFPT Γ-point phonons, permittivity and Born charges with their ground state (8 atoms, 144 k-points, 1,152-point k-mesh for the density and further k-points of its own for the field's response): 47 s on 16 vCPUs (AMD EPYC).", "pydefect, finite-size charge corrections, 21 runs: 2 to 5 s each on 4 vCPUs, summing to 57 s.", "Its runs, timed or not, include those on the perfect crystal, and the semilocal search for the defect's structures."]}}